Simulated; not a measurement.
{"formula": "K4SmNp3O12", "space_group": "P-1", "property": "orbital make-up of the electronic states", "method": {"name": "r²SCAN+U (U = 1 eV on Np), with Löwdin's projections of the states", "program": "our DFT code", "known_error": "We haven't tested it with a U on an f shell, and without a U another choice of orbitals often changes a share by 10 to 60% of itself, and typically moves a centre by 0.1 eV, or by 0.3 for an early metal's d and 0.7 for a metal's p."}, "notes": ["Our DFT code projects the states on free atoms' orbitals, made orthogonal by Löwdin's method, and our own script averages over energy, so counts and shares are approximate.", "A shell's centre is the mean energy of the middle 80% of its filled states, over all its element's atoms, and its marks are the means around their 10% and 90% points. Its count includes its share of the bonds, so a formally empty shell has one too.", "What a shell has below the lowest energy that is counted, as in the 2s bands of N, O and F, is left out, so its count can be short.", "Energies are from the valence-band top, and states are counted down to −12 eV, or −17 for K 3p. A shell may have gaps between its marks, so its centre is a mean and needn't be a level. Weight in a distant band can pull a mark far out, and the centre too.", "The U lowers the filled states of the shell that it acts on and raises the empty ones, so these figures depend on its size.", "In reality the 5f states of Np are much changed by spin–orbit coupling and by correlation, which are left out, so their figures are only a rough guide.", "The shares of the highest filled and the lowest empty state are means over any states that are degenerate with them. Those within 0.3 eV can differ, since a flatter band nearby can outweigh that state.", "The rest of the states lies in shells that aren't named, such as most elements' outer s, or in no orbital, as between the atoms. Most metals' empty p shells aren't projected on, so their neighbours' counts and shares take in part of that weight.", "The d shells of Sm and Np are wide enough to take in part of the neighbours' states, so their weight in the filled states can be too high.", "The remaining notes are on the crystal's structure and ground state.", "The crystal's structure is within 0.1 Å of space group C2/m.", "Sm is calculated as trivalent, with its 4f electrons held in the core, so their moment and levels are left out. Its PAW file is pslibrary's, regenerated with an added f projector that was set by agreement with VASP.", "Sm's empty 4f level may really lie below the conduction band, and narrow the gap.", "The ground state's moments on neptunium are the spins alone, without the orbital moments that spin–orbit coupling brings. The real moments on neptunium, and their order, may be quite different, or they may vanish.", "VASP's runs for spin–orbit coupling didn't start from the ground state's filling of the orbitals, and with a U they may have ended in others.", "The ground state's values with spin–orbit coupling are our DFT code's without it, plus the changes that VASP finds in r²SCAN+U, since our DFT code can't add it with our PAW files that hold 4f electrons in the core.", "r²SCAN+U can choose the wrong magnetic order, or give one to a crystal that really has none.", "With a U, an order of the f orbitals can distort a crystal far more than it really does."], "caution": "The crystal's structure or ground state is in some doubt; see the notes after the results.", "structure": {"cell": {"a": 7.431, "b": 7.439, "c": 7.442, "alpha": 109.66, "beta": 109.33, "gamma": 109.31}, "sites": [["K", "1a", 0, 0, 0], ["K", "1e", 0.5, 0.5, 0], ["K", "1f", 0.5, 0, 0.5], ["K", "1g", 0, 0.5, 0.5], ["Sm", "1b", 0, 0, 0.5], ["Np", "1c", 0, 0.5, 0], ["Np", "1d", 0.5, 0, 0], ["Np", "1h", 0.5, 0.5, 0.5], ["O", "2i", 0.0036, 0.7251, 0.2382], ["O", "2i", 0.26, 0.4936, 0.2532], ["O", "2i", 0.2607, 0.7673, 0.0071], ["O", "2i", 0.2676, 0.007, 0.7747], ["O", "2i", 0.2678, 0.2623, 0.4946], ["O", "2i", 0.4863, 0.7434, 0.7428]], "relaxed_in": "r²SCAN+U (U = 1 eV on Np)", "starting_structure": "a calculated one from the Alexandria database"}, "values": {"filled_shells": {"K 3p": {"electrons_per_atom": 6.0, "centre_eV": -12.82, "lower_mark_eV": -12.9, "upper_mark_eV": -12.8}, "Sm 5d": {"electrons_per_atom": 1.2, "centre_eV": -3.57, "lower_mark_eV": -4.7, "upper_mark_eV": -1.9}, "Np 6d": {"electrons_per_atom": 1.6, "centre_eV": -3.85, "lower_mark_eV": -4.6, "upper_mark_eV": -2.8}, "Np 5f": {"electrons_per_atom": 3.6, "centre_eV": -2.07, "lower_mark_eV": -3.4, "upper_mark_eV": -0.5}, "O 2p": {"electrons_per_atom": 4.7, "centre_eV": -2.84, "lower_mark_eV": -4.3, "upper_mark_eV": -1.4}}, "shares_within_0.3_eV_of_the_valence_band_top_percent": {"Np 5f": 77, "O 2p": 20, "Np 6d": 1, "the rest": 2}, "shares_within_0.3_eV_of_the_conduction_band_bottom_percent": {"Np 5f": 88, "O 2p": 8, "Np 6d": 1, "the rest": 2}, "shares_of_the_highest_filled_state_percent": {"Np 5f": 74, "O 2p": 23, "Np 6d": 2, "the rest": 1}, "shares_of_the_lowest_empty_state_percent": {"Np 5f": 95, "O 2p": 3, "the rest": 2}, "other_spins_edge_below_the_valence_band_top_eV": 1.02, "other_spins_edge_above_the_conduction_band_bottom_eV": 0.09, "top_and_bottom_have_opposite_spins": false}, "ground_state": {"method": "r²SCAN+U", "program": "our DFT code", "energy_above_hull_meV_per_atom": 5, "magnetic_order_without_4f_moments": "ferrimagnetic", "kind_of_order_is_decided_in_this_method": false}, "notes_on_the_results": {"notes": ["The highest energy at which K 3p holds most of the states is −12.72 eV, and the next band begins 7.50 eV above that.", "The remaining notes are on the crystal's structure and ground state.", "The crystal's relaxation began in space group Im-3m with 20 atoms in the primitive cell, and didn't keep that symmetry.", "The magnetic order is undecided, since the lowest states are too close to rank with confidence.", "The gap depends on the order: in r²SCAN+U and on the same k-points, another state, with opposed spins and no net moment, has a gap that is 0.06 eV wider.", "The electrons with a U may settle in several states, and this is the lowest that a search found in this cell."]}, "run_times": {"this_property": ["Our DFT code, r²SCAN+U single point with density of states (20 atoms, 4×4×4 k-mesh, 9×9×9 k-mesh for the density of states, spin-polarised): 1.9 min on 16 vCPUs (AMD EPYC)."]}}